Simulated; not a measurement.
{"formula": "Y2NBrCl2", "space_group": "C2/m", "property": "effective masses", "method": {"name": "r²SCAN+rVV10 without spin–orbit coupling or phonons, as the bare bands' conductivity masses, averaged over each edge's carriers at 300 K", "program": "The DFT code and BoltzTraP2 26.3.1", "known_error": "In our tests against HSE06 with spin–orbit coupling, r²SCAN's mean masses were 8% off for the electrons of 12 semiconductors and 13% off for the holes of nine, which were mostly too light."}, "notes": ["A carrier's mass is the harmonic mean over directions.", "The distance to the next band is the least at one k-point, among the states within 0.1 eV of the edge.", "Values are capped at 50 mₑ. A heavier mass is only rough, and the interpolation's noise can make it far too light.", "Coordinates of k are in the reciprocal axes of the conventional cell.", "The remaining notes are on the crystal's structure and ground state.", "The gap of a halide in r²SCAN+rVV10 is typically 25 to 35% too narrow, by our tests."], "caution": "The crystal's structure or ground state is in some doubt; see the notes after the results.", "structure": {"cell": {"a": 16.51, "b": 3.815, "c": 11.035, "beta": 123.2}, "sites": [["Y", "4i", 0.0837, 0, 0.4587], ["Y", "4i", 0.3611, 0, 0.2085], ["N", "4i", 0.0776, 0, 0.6556], ["Br", "4i", 0.2633, 0, 0.3697], ["Cl", "4i", 0.164, 0, 0.0027], ["Cl", "4i", 0.456, 0, 0.7437]], "relaxed_in": "r²SCAN+rVV10", "starting_structure": "a calculated one from the Open Quantum Materials Database"}, "values": {"electron_mass_mₑ": 2.0, "electron_masses_by_direction_mₑ": {"along b": 0.94, "at 8° from a": 2.5, "at 8° from the normal to the ab plane": 16}, "electron_density_of_states_mass_mₑ": 2.5, "effective_density_of_conduction_states_at_300_K_per_cm3": 9.8e+19, "conduction_bottom_at": "zone-boundary point k = (1, 0, 0)", "distance_to_the_next_conduction_band_eV": 1.18, "hole_mass_mₑ": 2.8, "hole_masses_by_direction_mₑ": {"along b": 0.95, "at 12° from c": "over 50", "at 12° from the normal to the bc plane": "over 50"}, "hole_density_of_states_mass_mₑ": 7.6, "effective_density_of_valence_states_at_300_K_per_cm3": 5.2e+20, "valence_top_at": "zone-boundary point k = (0.5, 0.5, 0)", "distance_to_the_next_valence_band_eV": 0.37}, "ground_state": {"method": "r²SCAN+rVV10", "program": "dft", "energy_above_hull_meV_per_atom": 21, "magnetic_order": "none"}, "notes_on_the_results": {"notes": ["Holes, whose edge lies at the zone-boundary point k = (0.5, 0.5, 0): 0.95 mₑ along b, 320 at 12° from c and 980 at 12° from the normal to the bc plane, with a harmonic mean of 2.83. Their density-of-states mass, with all bands and valleys, is 7.57 mₑ. At the edge's own wavevector, the next band lies 0.58 eV lower. Among the states within 0.1 eV of the edge, that vertical distance falls to about 0.37 eV.", "The remaining notes are on the crystal's structure and ground state.", "The crystal's strongest bonds, judged by their lengths, formed layers before its relaxation, and now form a three-dimensional network."]}, "run_times": {"this_property": ["r²SCAN+rVV10 single point with band energies, 5 runs (12 atoms, 36 k-points): from 6 s (bands at 259 k-points) to 18 s (bands at 320 k-points) on 16 vCPUs, summing to 57 s.", "BoltzTraP2, band interpolation and Boltzmann transport (12 atoms, 3 bands, 567 irreducible k-points): 6 s on 4 vCPUs (Intel Xeon).", "Together these used 16 vCPU-minutes."]}}